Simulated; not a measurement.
{"formula": "K2Na2CeS4", "space_group": "C2/m", "property": "refractive index and optical absorption", "method": {"name": "r²SCAN+rVV10 by independent particles, moved to HSE06's gap, without excitons, local fields, phonons or spin–orbit coupling", "program": "dft", "known_error": "In our tests on 54 crystals with direct gaps over 1.2 eV, it missed the refractive index measured below the gap by 3% on average, while Abbe numbers were about a quarter too high, and absorption near the edge was often only half the measured."}, "notes": ["r²SCAN+rVV10 misplaces the f levels of Ce, so the transitions from or to them are unreliable.", "The onsets share the error of HSE06's gap. In our three tests on gaps that end in an empty f level, HSE06 without spin–orbit coupling lay 0 to 1.1 eV above the measured optical gap.", "Coordinates of k are in the reciprocal axes of the conventional cell.", "The remaining notes are on the crystal's structure and ground state.", "r²SCAN leaves the 4f electron of trivalent Ce at the Fermi level, which can make an insulator a metal. A partly filled 4f shell has several states in r²SCAN, and a calculation can end in one that is up to 0.1 eV per atom above the lowest.", "The gap in r²SCAN+rVV10 is typically 20 to 30% too narrow, by our tests."], "caution": "Some of these results are doubtful; see the notes after them.", "structure": {"cell": {"a": 14.642, "b": 4.261, "c": 10.433, "beta": 127.14}, "sites": [["K", "4i", 0.1773, 0, 0.7943], ["Na", "4i", 0.3518, 0, 0.6195], ["Ce", "2a", 0, 0, 0], ["S", "4i", 0.2107, 0, 0.2875], ["S", "4i", 0.4329, 0, 0.1015]], "relaxed_in": "r²SCAN+rVV10", "starting_structure": "a calculated one from the Alexandria database"}, "values": {"refractive_index_at_long_wavelengths": 2.02, "electronic_permittivity": 4.08, "refractive_index_at_589_nm": 2.2, "refractive_index_at_589_nm_by_polarisation": {"at 25° from a": 2.03, "along b": 2.27, "at 62° from c": 2.29}, "birefringence_at_long_wavelengths": 0.17, "birefringence_at_589_nm": 0.259, "abbe_number": null, "onset_of_direct_absorption_at_1_per_μm_eV": 2.53, "onset_above_band_gap_eV": 0.34, "onset_of_direct_absorption_at_10_per_μm_eV": 2.92, "direct_absorption_at_589_nm_per_μm": 0, "efficiency_of_an_ideal_solar_cell_0.5_μm_thick_by_direct_absorption_percent": 10.2}, "ground_state": {"method": "r²SCAN+rVV10", "program": "dft", "energy_above_hull_meV_per_atom": 54, "magnetic_order": "none"}, "notes_on_the_results": {"notes": ["Every transition is moved up by 1.14 eV, which makes the least direct gap 2.43 eV, as in HSE06. The band gap in HSE06 is 2.19 eV, and without phonons nothing is absorbed between the two.", "The transition across r²SCAN+rVV10's least direct gap, at a point near k = (0.4, 0, 0.3), is forbidden or nearly so: its Kane energy 2|p|²/m is under 0.01 eV. The first transition at that point whose mean Kane energy is 1 eV or more lies 2.80 eV higher.", "Some polarisation reaches 1 per μm at 2.51 eV, and at 2.74 eV all of them do, a spread of 0.23 eV. The first polarisation lies along b and the last at 26° from a, 90° apart.", "Up to 9 eV, the mean ε₂, smoothed by 0.1 eV, has peaks of 3.4 at 3.1 eV, 3.5 at 4.7 eV, 4.0 at 6.0 eV and 3.5 at 7.3 eV.", "The mean index rises by 0.3654 from 656 to 486 nm, for an Abbe number of 3.3, which doesn't count, since the crystal absorbs at or near those wavelengths.", "Sunlight (AM1.5G) offers 10.9 mA/cm² above the band gap of 2.19 eV, of which a film 500 nm thick on a mirror, with no reflection at its front, absorbs 5.9 by direct transitions. With only the radiative loss of a perfect absorber with that gap, a film's efficiency would be 10.2%.", "Spin–orbit coupling, which is left out, narrows the least direct gap by 0.13 eV, and may move the onsets by as much.", "The remaining notes are on the crystal's structure and ground state.", "Its Ce comes out tetravalent, with no moment, which is doubtful in a compound without N, O, F or Cl: in our tests Ce was trivalent in all 30 such compounds that had a gap and a measured structure, though most of their formulas ask for that. So the real crystal, if it exists, may have moments on Ce, and then a narrower gap or none, whatever the method's usual error."]}, "run_times": {"this_property": ["HSE06 single point with band energies (9 atoms, 81 k-points, bands at 7 k-points): 3.3 min on 16 vCPUs (Intel Xeon).", "r²SCAN+rVV10 single point with independent-particle optics (9 atoms, 81 k-points, 95 bands, k·p interpolation between the k-points): 27 s on 4 vCPUs (AMD EPYC).", "r²SCAN+rVV10 single point with independent-particle optics (9 atoms, 81 k-points, 1 k-point for the optics, 27 empty bands): 25 s on 4 vCPUs (AMD EPYC).", "Together these used 56 vCPU-minutes."]}}